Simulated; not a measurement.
{"property": "formation energy and charge levels of a defect in a 2D semiconductor or insulator", "host": "monolayer phosphorene (black phosphorus)", "formula": "P", "defect": "an adatom of Zr", "symbol": "Zr_ad", "series": ["Adatoms on monolayer phosphorene, with what is put in changing", "Monolayers with Zr as an adatom, with the host changing"], "method": "Plane-wave PAW DFT in our DFT code, on a free-standing monolayer that repeats only in its plane, with no symmetry and no vibrations. r²SCAN+rVV10 made 109 rough relaxations in a cell of 48 sites at one k-point, from different sites, remade bonds, random moves and net spins, and from the lowest neutral shapes among 120 relaxations in a learned potential. The search had no starts from the learned potential PET-MAD. In 3,051 other cases its starts gave a neutral form over 0.1 eV (4% of a typical gap) below the other first starts' in 1.0%, and such a form of another defect in 2.4%. That test covered only neutral states. r²SCAN+rVV10 relaxed the lowest few at each charge in the main cell of 144 sites at Γ, and HSE06, which has no dispersion here, relaxed the lowest few of those, and each charge's shape at the next. r²SCAN+rVV10 also tried HSE06's lowest. rev-vdW-DF2 relaxed only r²SCAN+rVV10's lowest, or failing that HSE06's. Each of these three functionals has its own lattice, which is held. Forces were brought under 0.025 eV/Å. The charges from −2 to +2 were tried. The screened hybrid is a single point on HSE06's structure. It is r²SCAN with a share of exact exchange that follows the sheet's calculated screening, from 7% at short range to 100% at long range. Spin–orbit coupling is only in the values that name it, which are single points with any moment along the normal. Each listed charge's lowest state in the main cell was tested by our DFT code's search for lower electronic states. A charged cell is corrected to a lone defect by our own form of the dielectric-slab correction (after Komsa and others, Phys. Rev. X 4, 031044), with r²SCAN+rVV10's static polarisabilities and the far atoms' potentials.", "lab_check_and_known_error": "This kind missed its lab check for levels, sites and ionisation energies, and passed it for the type of doping. The levels were measured by tunnelling in Mo and W dichalcogenides on substrates, while these sheets are free, and are themselves uncertain by 0.1 to 0.35 eV. With spin–orbit shifts added, HSE06's one-electron levels missed 21 measured depths by 0.30 eV on average (14% of the gap, against a mark of 10%), mostly by being shallower, and ordered 87% of clearly different pairs rightly. Its charge transition levels missed 12 by 0.29 eV (15%), the screened hybrid's by 0.27 (14%), and both ordered only 55% rightly. HSE06 had the measured type of doping in 24 of 26 cases, and the site, shape or spin in 10 of 14, some of them measured on thicker crystals, and two hosts' ionisation energies missed by 3% on average. Before doubtful measurements were set aside those were 25 of 29, 10 of 15 and, for three hosts, 6%. No formation energy was checked against a measurement. In r²SCAN+rVV10, and mostly in Mo and W dichalcogenides, a cell about twice as large moved formation energies and levels by 0.02 eV on average (under 1% of the mean energy or gap), though a shallow carrier's can move by 0.2. In that functional VASP repeated 49 formation energies to 0.02 eV on average (0.7% of their mean size), and 99 levels to under 0.01 eV (0.3% of the gap). In 59 cases from across this kind, a search with three times the starts found an HSE06 state that was over 0.1 eV lower (4% of a typical gap) at 10 of 195 charges, by up to 0.85 eV, though at none in a Mo or W dichalcogenide.", "definitions": "A defect counts as named while its guests stay near their sites and no other atom leaves its own by most of a bond. Other defects of the same atoms, such as swaps, weren't searched in full. Charge transition levels are thermodynamic, between the lowest shapes and spins found at each charge, and include the weakly screened energy of charging a sheet in vacuum. Of the band gaps, only the screened hybrid's and G₀W₀'s have that energy too, so a level just beyond another method's edge (a negative depth) can be inside a free sheet's gap. The screened hybrid's depths can be a few tenths of an eV too large, as its gap is mostly wider than G₀W₀'s and lacks spin–orbit coupling. A substrate or a dielectric would narrow the gap, and make donors and acceptors shallower. A carrier spreads over the cell if its mean weight on the outer half of the atoms is over 60% of that on all. A charge that is only such a carrier isn't counted, and a method that doesn't hold a charge has no value for its levels. A defect that is positive at mid-gap acts as a donor, and one that is negative as an acceptor, while a neutral one may still be a deep trap. There two charges are given where a level lies within 0.1 eV, and a neutral defect's spread carrier counts as given up. The screening length is 2π times the in-plane polarisability. One-electron levels are Kohn–Sham eigenvalues above that method's valence band, aligned by the far atoms with no charge correction. They're among the ten bands on either side of the last filled one, less those that spread over the cell. Without spin or spin–orbit coupling each holds two electrons. HSE06's solid reservoirs have r²SCAN+rVV10's cells, which are scaled to its own minimum unless they hold layers, chains or molecules. In a limit that is rich in one of the host's elements, the monolayer sets the other's, and no further compound is considered. A method in which the monolayer is unstable against its elements has no such limits. Heights count from the bent sheet, and nearest atoms are in Å from the defect's middle, with z along the normal. Moments are Hirshfeld's. A small v is a vacancy.", "notes": ["In HSE06 and r²SCAN+rVV10 neutral Zr_ad is metastable, since the same atoms are lower as another defect, which is described at the end. No barrier between them was calculated, and no other neutral value is of that form.", "Zr_ad(+1) has another spin within 0.05 eV in HSE06, so its spin is undecided.", "In r²SCAN+rVV10 the level to the charge +2 lies well inside the valence band, and isn't listed.", "In HSE06 the level to the charge -2 lies well inside the conduction band, and isn't listed."], "host_values": {"lattice_constants_Å": {"HSE06": [3.284, 4.583], "r²SCAN+rVV10": [3.288, 4.587], "rev-vdW-DF2": [3.309, 4.541]}, "bonds_in_HSE06_Å": {"P–P": [2.2, 2.23]}, "band_gap_eV": {"HSE06": 1.6, "screened hybrid": 2.15, "r²SCAN+rVV10": 1.03, "rev-vdW-DF2": 0.78, "r²SCAN+rVV10 with spin–orbit coupling": 1.03, "G₀W₀ from r²SCAN, on HSE06's structure": 2.18}, "valence_band_from_the_vacuum_eV": {"HSE06": -5.46, "screened hybrid": -5.76, "r²SCAN+rVV10": -5.2, "rev-vdW-DF2": -5.16, "r²SCAN+rVV10 with spin–orbit coupling": -5.2}, "static_screening_length_in_r²SCAN+rVV10_Å": 32.4}, "formation_energy_when_neutral_eV": {"caution": "Some of these results are doubtful; see the notes after them.", "from hcp Zr": {"HSE06": 1.95, "r²SCAN+rVV10": 1.88, "rev-vdW-DF2": 1.9}, "notes_on_the_results": {"caution": ["At the charge 0 the same atoms were 1.8 eV lower as another defect, in HSE06, which isn't counted."]}}, "energy_released_as_the_free_neutral_atom_joins_the_sheet_eV": {"HSE06": 3.76, "r²SCAN+rVV10": 4.08, "rev-vdW-DF2": 4.45}, "charge_with_the_Fermi_level_at_mid_gap": {"HSE06": "0", "screened hybrid": "0", "r²SCAN+rVV10": "0", "rev-vdW-DF2": "0"}, "charges_stable_within_the_gap": {"HSE06": [1, 0], "screened hybrid": [1, 0]}, "charge_transition_levels": [{"transition": "(+1/0)", "caution": "Some of these results are doubtful; see the notes after them.", "from_the_vacuum_eV": {"HSE06": -4.96, "screened hybrid": -5.01, "r²SCAN+rVV10": -5.06, "rev-vdW-DF2": -5.29, "r²SCAN+rVV10 with spin–orbit coupling": -5.06}, "above_the_valence_band_eV": {"HSE06": 0.5, "screened hybrid": 0.75, "r²SCAN+rVV10": 0.13, "rev-vdW-DF2": -0.14, "r²SCAN+rVV10 with spin–orbit coupling": 0.13}, "below_the_conduction_band_eV": {"HSE06": 1.1, "screened hybrid": 1.4, "r²SCAN+rVV10": 0.9, "rev-vdW-DF2": 0.92, "r²SCAN+rVV10 with spin–orbit coupling": 0.9}, "notes_on_the_results": {"caution": ["At the charge 0 the same atoms were 1.8 eV lower as another defect, in HSE06, which isn't counted."]}}, {"transition": "(0/-1)", "caution": "Some of these results are doubtful; see the notes after them.", "from_the_vacuum_eV": {"HSE06": -3.56, "screened hybrid": -3.6, "r²SCAN+rVV10": -3.73, "rev-vdW-DF2": -4.0, "r²SCAN+rVV10 with spin–orbit coupling": -3.73}, "above_the_valence_band_eV": {"HSE06": 1.89, "screened hybrid": 2.16, "r²SCAN+rVV10": 1.47, "rev-vdW-DF2": 1.16, "r²SCAN+rVV10 with spin–orbit coupling": 1.47}, "below_the_conduction_band_eV": {"HSE06": -0.3, "screened hybrid": 0.0, "r²SCAN+rVV10": -0.44, "rev-vdW-DF2": -0.37, "r²SCAN+rVV10 with spin–orbit coupling": -0.43}, "notes_on_the_results": {"caution": ["At the charge -1 the carrier is lower when spread over the cell in r²SCAN+rVV10, where a higher state that holds it is counted. At the charge 0 the same atoms were 1.8 eV lower as another defect, in HSE06, which isn't counted. At the charge -1 the same atoms were 0.6 eV lower as another defect, in HSE06, which isn't counted."]}}], "agreement_of_the_methods": "HSE06, r²SCAN+rVV10 and rev-vdW-DF2 agree on the sign of the formation energy from the elements, and span 0.07 eV, or 4% of the largest. HSE06, screened hybrid, r²SCAN+rVV10 and rev-vdW-DF2 agree on its charge at mid-gap. From the vacuum, the 4 functionals' (+1/0) levels span 0.33 eV, or 21% of HSE06's gap. From the vacuum, the 4 functionals' (0/-1) levels span 0.44 eV, or 28% of HSE06's gap.", "states": [{"charge": 1, "method": "HSE06", "net_spin_μB": 3, "structure": "One Zr lies 1.64 Å beyond the sheet's outer plane of atoms, in a hollow, with 4 P at 2.55, 2.59 (×2) and 3.21 Å.", "largest_moments_μB": ["Zr 1.92", "P 0.16", "P 0.13", "P 0.13", "P 0.11", "P 0.07", "P 0.06"], "Bader_charges_e": ["Zr +1.21"], "one_electron_levels_in_the_gap_eV": {"HSE06": ["1.47: up, empty, 73% on P, 27% on Zr", "1.06: down, empty, 80% on P, 20% on Zr", "1.51 (×2): down, empty, 86% on P, 14% on Zr"], "r²SCAN+rVV10 with spin–orbit coupling": ["0.55: empty", "0.99: empty", "1.03: empty"]}, "charge_correction_eV": 0.71, "nearest_atoms": ["Zr 0.00 0.00 2.55", "P 0.00 1.91 0.85", "P 1.55 -1.18 0.84", "P -1.55 -1.18 0.84", "P 0.00 -2.73 0.87"], "next_states_found": [{"higher_by_eV": {"HSE06": 0.05}, "net_spin_μB": 1, "structure": "One Zr lies 1.60 Å beyond the sheet's outer plane of atoms, in a hollow, with 4 P at 2.50, 2.52 (×2) and 2.99 Å. The sheet bends by 0.3 Å across the cell."}]}, {"charge": 0, "method": "HSE06", "net_spin_μB": 2, "structure": "One Zr lies 1.66 Å beyond the sheet's outer plane of atoms, in a hollow, with 4 P at 2.48, 2.53 (×2) and 3.22 Å. The sheet bends by 0.2 Å across the cell.", "largest_moments_μB": ["Zr 1.33", "P 0.11", "P 0.08", "P 0.08", "P 0.07"], "Bader_charges_e": ["Zr +1.16"], "one_electron_levels_in_the_gap_eV": {"HSE06": ["0.13: up, filled, 62% on P, 39% on Zr", "0.28: up, filled, 55% on Zr, 45% on P", "0.53: up, filled, 51% on Zr, 49% on P", "0.60: down, filled, 72% on P, 28% on Zr"], "r²SCAN+rVV10 with spin–orbit coupling": ["0.02: filled", "0.12: filled", "0.35: filled", "0.40: filled"]}, "nearest_atoms": ["Zr 0.00 0.00 2.49", "P 0.00 1.79 0.78", "P 1.48 -1.15 0.80", "P -1.48 -1.15 0.80", "P 0.00 -2.77 0.84"]}, {"charge": -1, "method": "HSE06", "net_spin_μB": 1, "structure": "One Zr lies 1.64 Å beyond the sheet's outer plane of atoms, in a hollow, with 4 P at 2.41, 2.49 (×2) and 3.17 Å. The sheet bends by 0.2 Å across the cell.", "largest_moments_μB": ["Zr 0.66", "P 0.05", "P 0.05", "P 0.05"], "Bader_charges_e": ["Zr +1.11"], "one_electron_levels_in_the_gap_eV": {"HSE06": ["0.49: up, filled, 66% on P, 34% on Zr", "1.00: up, filled, 54% on P, 46% on Zr", "1.03: up, filled, 59% on P, 41% on Zr", "0.73: down, filled, 72% on P, 28% on Zr", "1.22: down, filled, 67% on P, 33% on Zr"], "r²SCAN+rVV10 with spin–orbit coupling": ["0.28: filled", "0.48: filled", "0.67: filled", "0.77: filled", "0.96: filled"]}, "charge_correction_eV": 0.52, "nearest_atoms": ["Zr 0.00 0.00 2.47", "P 0.00 1.74 0.81", "P 1.49 -1.08 0.80", "P -1.49 -1.08 0.80", "P 0.00 -2.72 0.85"]}], "lowest_neutral_shapes_of_the_search": [{"method": "r²SCAN+rVV10, roughly, in the small cell", "above_the_lowest_eV": 0.0, "net_spin_μB": 2, "structure": "One Zr lies 1.66 Å beyond the sheet's outer plane of atoms, in a hollow, with 4 P at 2.49, 2.52 (×2) and 3.21 Å."}, {"method": "r²SCAN+rVV10, roughly, in the small cell", "above_the_lowest_eV": 0.07, "net_spin_μB": 0, "structure": "One P lies 0.69 Å outwards and 0.67 Å sideways from a site of P, with 1 P at 2.21 Å and 1 Zr at 2.41 Å. From it, that site's other neighbours are 2 P at 3.24 Å. One Zr lies 1.36 Å beyond the sheet's outer plane of atoms, in a hollow, with 4 P at 2.41 (×3) and 3.02 Å. The sheet bends by 0.3 Å across the cell."}], "the_same_neutral_atoms_as_another_defect": {"lower_by_eV": {"HSE06": 1.82, "r²SCAN+rVV10": 1.7}, "method": "HSE06", "net_spin_μB": 0, "structure": "One P lies 1.43 Å outwards and 0.87 Å sideways from a site of P, with 2 P at 2.17 and 2.20 Å and 1 Zr at 2.54 Å. From it, that site's other neighbours are 1 P at 4.50 Å. One P lies 0.94 Å outwards and 0.40 Å sideways from a site of P, with 2 P at 2.17 and 2.20 Å and 1 Zr at 2.68 Å. From it, that site's other neighbours are 1 P at 3.33 Å. One Zr lies 0.11 Å inwards and 1.09 Å sideways from a site of P, with 7 P at 2.44, 2.54, 2.60, 2.68, 2.72, 2.78 and 3.11 Å. Those two sites are 2.20 Å apart, in one plane of atoms. The sheet bends by 0.7 Å across the cell."}, "run_times": ["r²SCAN+rVV10 single point in our DFT code (48 atoms): 12 s on 4 vCPUs (AMD EPYC).", "r²SCAN+rVV10 rough relaxations of the search, up to eight in turn, in our DFT code, 22 runs (49 atoms): 40 to 3,115 s each on 4 vCPUs (AMD EPYC 9755).", "relaxations with a learned potential, and not DFT (49 atoms): 3 s on one shared H100.", "r²SCAN+rVV10 single point in our DFT code, 6 runs (144 to 145 atoms): 32 to 222 s each on 16 vCPUs (AMD EPYC, AMD EPYC 9755).", "r²SCAN+rVV10 relaxation in our DFT code, 14 runs (145 atoms): 161 to 518 s each on 16 vCPUs (AMD EPYC 9755, Intel Xeon Platinum 8375C).", "HSE06 single point in our DFT code (144 atoms): 13 s on one H200.", "HSE06 relaxation in our DFT code, 13 runs (145 atoms): 15 to 83 s each on one H100.", "r²SCAN+rVV10 search for a lower electronic state in our DFT code, 6 runs (145 atoms): 282 to 1,808 s each on 16 vCPUs (AMD EPYC 9755).", "HSE06 search for a lower electronic state in our DFT code, 5 runs (145 atoms): 31 to 62 s each on one H100.", "screened hybrid single point in our DFT code (144 atoms): 35 s on one H200.", "screened hybrid single point with a search for a lower electronic state in our DFT code, 4 runs (145 atoms): 59 to 126 s each on one H100.", "rev-vdW-DF2 single point in our DFT code (144 atoms): 20 s on 16 vCPUs (AMD EPYC).", "rev-vdW-DF2 relaxation with a search for a lower electronic state in our DFT code, 4 runs (145 atoms): 217 to 534 s each on 16 vCPUs (AMD EPYC 9755).", "r²SCAN+rVV10 spin–orbit single point in our DFT code (144 atoms): 10 s on one H100.", "r²SCAN+rVV10 spin–orbit single point with a search for a lower electronic state in our DFT code, 4 runs (145 atoms): 19 to 36 s each on one H100."]}